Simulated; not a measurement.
{"series": "β-hydride elimination, as the reaction changes (crystal: AlAs; face: (001)-c(4×4)β; cover of the other sites: none; site: the two atoms of one dimer; other atom's group: nothing)", "what_changes": "the reaction", "about": "These values are gathered from the members' own records, and the series may have further members that aren't given here. A pair of members is compared in the methods that have both. The methods disagree on it if two put it in opposite orders, each by more than any stated margin, and it's otherwise too close to tell if one is within that margin. Signs are counted likewise. A percentage is null where the mean size is within the margin. Agreement between methods doesn't show that they're right.", "quantities": [{"quantity": "the reaction energy, in eV", "methods_and_checks": ["Plane-wave PAW DFT on slabs in the DFT code, with no zero-point terms. A learned potential proposed the structures, r²SCAN+rVV10 converged them, and any other method is a single point on those. Too few measurements were found to check this sort of step. Against 2 barriers to ethylene's leaving from ethyl groups on Si(001), with and without Ge, with zero-point terms added and the lowest of our mechanisms for each, r²SCAN+rVV10 was off by 0.06 eV on average (3% of their mean size), and too high in 1. On the same structures the error was 0.17 eV (9%) in HSE06-D3(BJ), 0.16 eV (8%) in rev-vdW-DF2, 0.59 eV (31%) in RPBE. Both references rest on desorption peaks with an assumed prefactor, and are uncertain by about 15%. RPBE has no dispersion term, so can put a state that dispersion binds, as it does a large adsorbed molecule, far too high. The methods' agreement is therefore also counted without it."], "members": [{"member": "C(CH₃)₃* → H* + CH₂C(CH₃)₂(g), at the two atoms of one dimer (As–C(CH₃)₃ and bare As)", "note": "Its own record lists a doubt.", "r²SCAN+rVV10": 1.32, "HSE06-D3(BJ)": 1.43, "rev-vdW-DF2": 1.19, "RPBE": 0.31}, {"member": "C₂H₅* → H* + C₂H₄(g), at the two atoms of one dimer (As–C₂H₅ and bare As)", "note": "Its own record lists a doubt.", "r²SCAN+rVV10": 1.49, "HSE06-D3(BJ)": 1.59, "rev-vdW-DF2": 1.34, "RPBE": 0.87}], "agreement": {"margin": 0.03, "all methods but RPBE": {"on_each_member's_sign": {"agree": 2, "disagree": 0}, "on_each_pair's_order": {"agree": 1, "disagree": 0}}, "all methods": {"on_each_member's_sign": {"agree": 2, "disagree": 0}, "on_each_pair's_order": {"agree": 1, "disagree": 0}}, "HSE06-D3(BJ) against r²SCAN+rVV10": {"on_each_member's_sign": {"agree": 2, "disagree": 0}, "on_each_pair's_order": {"agree": 1, "disagree": 0}, "mean_difference": 0.105, "mean_absolute_difference_as_percent_of_the_mean_size": 7.5, "mean_absolute_difference_in_changes_between_members_as_percent_of_their_mean_size": 5.9}, "rev-vdW-DF2 against r²SCAN+rVV10": {"on_each_member's_sign": {"agree": 2, "disagree": 0}, "on_each_pair's_order": {"agree": 1, "disagree": 0}, "mean_difference": -0.14, "mean_absolute_difference_as_percent_of_the_mean_size": 10.0, "mean_absolute_difference_in_changes_between_members_as_percent_of_their_mean_size": 11.8}, "RPBE against r²SCAN+rVV10": {"on_each_member's_sign": {"agree": 2, "disagree": 0}, "on_each_pair's_order": {"agree": 1, "disagree": 0}, "mean_difference": -0.815, "mean_absolute_difference_as_percent_of_the_mean_size": 58.0, "mean_absolute_difference_in_changes_between_members_as_percent_of_their_mean_size": 229.4}}}]}